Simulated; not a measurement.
{"formula": "Ba8ZrTi7O24", "space_group": "I4mm", "property": "Seebeck coefficient against doping and temperature", "of": {"carriers": "electrons"}, "method": {"name": "Boltzmann equation at a constant relaxation time, on r²SCAN's bands with spin–orbit coupling", "program": "The DFT code and BoltzTraP2 26.3.1", "known_error": "In our only tests with gaps over 1 eV in r²SCAN, on three oxides and TiCoSb, whose gaps reach 2.2 eV, it fell short of all 14 measured coefficients, typically by a third. Our checks add no k-points between the lines that a note describes, so a value can occasionally be off by several times what they show, above all where many bands cross near an edge, as in a supercell."}, "notes": ["But for a few atoms, the crystal's cell is nearly 8 copies of a smaller one. The smaller cell's bands and phonon branches are folded into this one's zone, so a gap may be direct, or a state or mode lie at Γ, only by that folding.", "Each mass is that of one parabolic band with as many electrons and the same conductivity or Seebeck coefficient.", "While one sign of carrier conducts, the coefficient depends on how the relaxation time changes with energy, and not on its length. The second set of values has scattering in proportion to the density of states, which in doped crystals missed measurements by more, nearly always falling short, and sometimes had the wrong sign.", "The highest power factor is sought among the dopings of 10¹⁷ to 10²¹ per cm³ that give the coefficient the carriers' own sign, and leave the Fermi level within 0.5 eV of the gap.", "Doping only moves the Fermi level in the static crystal's bands, which is crude at 10²¹ per cm³. Phonon drag and polarons are left out, and whether the crystal can be so doped or so heated isn't calculated.", "The remaining notes are on the crystal's structure and ground state.", "The gap in r²SCAN is typically 20 to 30% too narrow, by our tests."], "caution": "Some of these results are doubtful; see the notes after them.", "values": {"net_doping_per_cm3": [1e+18, 1e+19, 1e+20, 1e+21], "seebeck_coefficient_microvolt_per_K": {"300 K": [-528, -330, -135, -25], "600 K": [-590, -391, -194, -52], "900 K": [-631, -432, -236, -84]}, "seebeck_coefficient_with_scattering_by_density_of_states_microvolt_per_K": {"300 K": [-521, -323, -130, 21], "600 K": [-579, -380, -182, 11], "900 K": [-607, -409, -210, -9]}, "seebeck_coefficient_by_axis_microvolt_per_K": {"a": {"300 K": [-528, -330, -135, -25], "600 K": [-590, -391, -194, -48], "900 K": [-630, -431, -235, -77]}, "c": {"300 K": [-444, -246, -58, -362], "600 K": [-695, -506, -414, -396], "900 K": [-1045, -848, -653, null]}}, "conductivity_over_relaxation_time_1e18_per_ohm_m_s": {"300 K": [0.038, 0.38, 3.7, 29], "600 K": [0.036, 0.36, 3.5, 27], "900 K": [0.034, 0.34, 3.3, 25]}, "conductivity_over_relaxation_time_by_axis_1e18_per_ohm_m_s": {"a": {"300 K": [0.056, 0.56, 5.5, 43], "600 K": [0.054, 0.54, 5.3, 41], "900 K": [0.05, 0.5, 4.9, 37]}, "c": {"300 K": [0.00012, 0.0011, 0.0059, 0.1], "600 K": [7.5e-05, 0.00073, 0.0066, 0.87], "900 K": [0.00031, 0.0031, 0.037, null]}}, "fermi_level_above_the_conduction_band_bottom_eV": {"300 K": [-0.1, -0.04, 0.04, 0.34], "600 K": [-0.25, -0.13, 0.01, 0.32], "900 K": [-0.41, -0.23, -0.03, 0.29]}, "conductivity_mass_in_electron_masses": {"300 K": [0.75, 0.75, 0.77, 0.98], "600 K": [0.79, 0.79, 0.8, 1.0], "900 K": [0.84, 0.84, 0.86, 1.1]}, "seebeck_mass_in_electron_masses": {"300 K": [1.3, 1.3, 1.1, 0.84], "600 K": [1.1, 1.0, 0.99, 0.88], "900 K": [0.97, 0.96, 0.94, 0.98]}, "highest_power_factor_over_relaxation_time_1e10_W_per_m_K2_s": {"300 K": 7.0, "600 K": 14, "900 K": 21}, "doping_at_that_power_factor_per_cm3": {"300 K": 7e+19, "600 K": 1e+20, "900 K": 2e+20}, "seebeck_coefficient_at_that_power_factor_microvolt_per_K": {"300 K": -170, "600 K": -169, "900 K": -165}, "gap_of_these_bands_eV": 2.25}, "structure": {"cell": {"a": 8.01, "c": 16.438}, "sites": [["Ba", "8c", 0.2455, 0.2455, 0], ["Ba", "8c", 0.2481, 0.2481, 0.2528], ["Zr", "2a", 0, 0, 0.6266], ["Ti", "2a", 0, 0, 0.1312], ["Ti", "2a", 0, 0, 0.3795], ["Ti", "2a", 0, 0, 0.8773], ["Ti", "4b", 0, 0.5, 0.1321], ["Ti", "4b", 0, 0.5, 0.381], ["O", "2a", 0, 0, 0.2433], ["O", "2a", 0, 0, 0.4918], ["O", "2a", 0, 0, 0.7503], ["O", "2a", 0, 0, 0.9914], ["O", "4b", 0, 0.5, 0.2431], ["O", "4b", 0, 0.5, 0.4911], ["O", "8d", 0.2487, 0, 0.1222], ["O", "8d", 0.2489, 0, 0.3712], ["O", "8d", 0.2512, 0, 0.8719], ["O", "8d", 0.2592, 0, 0.6199]], "relaxed_in": "r²SCAN", "starting_structure": "an ordered model of a disordered alloy, made by putting other elements into a structure from the Materials Project or the Crystallography Open Database and relaxing it with the learned potential PET-OMat"}, "ground_state": {"method": "r²SCAN", "program": "dft", "energy_above_hull_meV_per_atom": 5, "magnetic_order": "none"}, "notes_on_the_results": {"notes": ["The bands have a gap of 2.25 eV, against a gap of 2.25 eV without spin–orbit coupling.", "Within 0.3 eV of their bottom, the conduction bands have minima at Γ (one valley).", "The sums count the calculated bands' states within 1.2 eV of the band edges, with BoltzTraP2's limit on the Fermi function's argument (fd._FD_XMAX) set to 60. For the second set, our script finds the mean squared velocity at each energy in bins of 0.005 meV, on up to eight randomly shifted k-meshes.", "BoltzTraP2 interpolated the bands from 136 k-points that symmetry leaves distinct, and misses further points near the edges by about 1 meV. The crystal's lattice planes lie up to 8.2 Å apart, so each k-point near a band edge was put on a line of 12 across the zone, at right angles to those planes. As a check, the sums were repeated with lines of half as many, and with a Fourier series that is smoother from one line to the next, each time with other random shifts. That changes the given tables of Seebeck coefficients and conductivities by 5% or less, with a coefficient's size taken as at least 86 μV/K and at most 500. Any that it changes by over 5%, or doesn't give, is null, as is an axis's coefficient wherever its conductivity is. So is any mass or power factor that rests on one, or itself changes by over 10%, or whose best doping isn't settled.", "The values without an axis are for grains of all orientations side by side. It can conduct under 5% as well along c as it does at best, so the coefficient there is of little use."]}, "run_times": {"this_property": ["r²SCAN+SOC single point with band energies, 4 runs (40 atoms, 16 k-points): from 51 s (bands at 12 k-points) to 6.9 min (bands at 50 k-points) on 16 vCPUs, summing to 12 min.", "BoltzTraP2, band interpolation and Boltzmann transport, 3 runs (40 atoms, 58 bands): from 28 s to 53 s (both of those: 136 irreducible k-points) on 4 vCPUs (AMD EPYC), summing to 2.0 min.", "BoltzTraP2, band interpolation and search for valleys (40 atoms, 58 bands, 92 irreducible k-points): 2 s on 4 vCPUs (AMD EPYC).", "Together these used 3.3 vCPU-hours."]}}